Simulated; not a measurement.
{"step": "SiF2I* → SiFI* + F*", "face": "NiSi₂(111)", "about": "Part of a network of reactions for the thermal atomic layer deposition of NiSi2 on itself. The slab was cut from the crystal at rev-vdW-DF2's lattice (a = 5.437 Å), and is 10.9 Å thick, with its lowest 50% of atoms held and Si outermost. In rev-vdW-DF2 it had the lowest surface energy of 18 endings of 9 low-index faces that aren't polar, each in its smallest cell, at chemical potentials midway between those of the film's equilibria with its two neighbouring solids. In rev-vdW-DF2's tests of this slab with Cl, CO and an adatom, a finer k-mesh than the energies' moved an energy of adsorption by up to 0.02 eV (2.5%), a wider cell (where the site was the same) by 0.009 eV (1.1%), and more held layers by 0.01 eV (1.2%), where the percentages are of those energies' mean size.", "method": "Plane-wave PAW DFT in our DFT code. rev-vdW-DF2 made the structures and vibrations, from starts that learned potentials proposed, and r²SCAN+rVV10, optB88-vdW and RPBE are single points on those structures. optB88-vdW is close kin to rev-vdW-DF2, so their agreement shows little, and RPBE has no dispersion, so it binds large fragments too weakly. A star marks what is adsorbed. Each fragment is alone in its cell on a clean face, where a film that grows is crowded and rough. Energies are electronic, with no zero-point energy unless they say so. The slab is Ni36Si72, with its lowest 54 atoms held, in a cell of 1.15 nm² by 27.5 Å, with a dipole correction. Its k-mesh is 2×2 shifted for structures and 3×3 shifted for energies, which are extrapolated from a Gaussian smearing of 0.2 eV. Each energy had a search for lower electronic states. rev-vdW-DF2's also tested for a magnet, and the other methods have spin only where it found one. Wavenumbers are with the slab held still, so by the reduced mass the stretch of a bond to one of its atoms is too low, by up to about half where that atom is much the lighter. Reactants and products are each at their lowest found, and apart, from runs that aren't among those timed here. Atoms count as bonded within 1.22 times the sum of their covalent radii plus 0.1 Å, and hollows of different stacking aren't told apart.", "search": "The learned potential PET-MAD began 18 scans and 40 guesses with the bonds half made, and refined the lowest, which it also tried at 24 other places. Another learned potential climbed from 32 copies of the lowest tops. DFT tried 3 of the lowest paths, and a lower one may exist. Moves between sites and conformers are taken to be faster than the step. One calculator jumped between all these structures, which is the likely cause of any warning on its trajectory's energy.", "known_errors": ["Against 15 barriers of small molecules on Ru, Rh, Ir and NiAl, derived from measurements (three are those of functionals that match molecular beams, one of them RPBE), the mean absolute error was 0.41 eV (46% of the mean size) in rev-vdW-DF2, 0.50 (55%) in r²SCAN+rVV10, 0.35 (39%) in optB88-vdW and 0.16 (18%) in RPBE. On average rev-vdW-DF2 put the 7 from the gas 0.56 eV (77%) too low, the 5 splittings on the surface 0.29 eV (31%) too low and the 3 recombinations 0.28 eV (22%) too high. In rev-vdW-DF2, 29 differences between them of over 0.2 eV (0.87 on average) were 58% off, and 86% had the right sign. So rev-vdW-DF2 missed our pass mark (0.2 eV and 25%, with differences under 50% off and 85% right in sign). RPBE met it. Trends between faces are barely tested. No measured case had a halogen, a precursor or a large ligand, or was on Mo or a silicide.", "A random 162 steps were searched again on PET-MAD alone, about three times as hard and from another seed. In rev-vdW-DF2 its top was over 0.1 eV lower (about 14% of a typical barrier) in 24, and that much higher in 11. Only 10 of the lower ones were converged saddles that lead to the products, and those were at most 0.5 eV lower.", "As a test of the program alone, VASP made r²SCAN+rVV10 single points on the same structures for 1099 steps of smaller fragments without spin. Its barriers differed from our DFT code's by a mean 0.004 eV (0.6% of their mean size), and by at most 0.03."], "outcome": "The top is a saddle that was converged on DFT's forces, with a negative curvature along its mode. DFT relaxations from its two sides gave the structures before and after it. Those could stop at 0.05 eV/Å, so either may be a shelf and no true minimum.", "top_above_the_reactants_eV": {"rev-vdW-DF2": 0.96, "r²SCAN+rVV10": 1.07, "optB88-vdW": 1.04, "RPBE": 1.11, "range": "0.15 eV, 14% of their mean size (0.11 eV without RPBE)"}, "reaction_energy_eV": {"rev-vdW-DF2": 0.14, "r²SCAN+rVV10": 0.25, "optB88-vdW": 0.16, "RPBE": 0.13, "range": "0.12 eV, 71% of their mean size (0.11 eV without RPBE)", "signs": "agree"}, "rates": {"about": "By transition-state theory, at kT/h over the highest in free energy of the top and the two sides, with no tunnelling, diffusion or count of equivalent paths. Where two fragments meet, a constant is per site, and is to be multiplied by both coverages. The adsorbate's atoms vibrate harmonically on a rigid slab, with imaginary modes and those under 50 cm⁻¹ raised to that, which understates the entropy of what is loosely bound.", "°C": [200, 300, 400], "forward": {"rev-vdW-DF2_zero_point_change_to_the_top_eV": -0.04, "rev-vdW-DF2_prefactor_over_the_top_at_300_°C_per_s": "2.7e+12", "log10_rate_constant_per_s": {"rev-vdW-DF2": [2.5, 4.3, 5.5], "r²SCAN+rVV10": [1.4, 3.4, 4.7], "optB88-vdW": [1.7, 3.6, 5.0], "RPBE": [0.9, 2.9, 4.4], "range": [1.6, 1.4, 1.1], "range_without_RPBE": [1.1, 0.9, 0.8]}}, "backward": {"rev-vdW-DF2_zero_point_change_to_the_top_eV": -0.01, "rev-vdW-DF2_prefactor_over_the_top_at_300_°C_per_s": "2.3e+12", "log10_rate_constant_per_s": {"rev-vdW-DF2": [3.7, 5.2, 6.3], "r²SCAN+rVV10": [3.7, 5.2, 6.3], "optB88-vdW": [3.1, 4.7, 5.9], "RPBE": [2.0, 3.8, 5.1], "range": [1.7, 1.4, 1.2], "range_without_RPBE": [0.6, 0.5, 0.4]}}}, "in_rev-vdW-DF2": {"apart": {"SiF2I*": "Si to 1 Si", "F*": "F to 1 Si", "SiFI*": "Si to 2 Si"}, "along_the_path": {"before": {"eV_against_the_top_on_the_structures_mesh": -0.46, "parting_Si2–F3_Å": 1.62, "bonded": "Si to 1 Ni and 1 Si"}, "top": {"eV_against_the_top_on_the_structures_mesh": 0.0, "parting_Si2–F3_Å": 1.81, "bonded": "Si to 1 Ni and 2 Si; F to 1 Si"}, "after": {"eV_against_the_top_on_the_structures_mesh": -0.51, "parting_Si2–F3_Å": 3.15, "bonded": "Si to 1 Ni and 1 Si; F to 1 Si"}}, "at_the_top": {"bonds_to_the_slab_Å": {"Si2–Ni(s)": [2.37], "Si2–Si(s)": [2.45, 2.83], "F3–Si(s)": [1.99]}, "own_bonds_Å": {"F1–Si2": 1.62, "Si2–F3": 1.81, "Si2–I4": 2.47}, "bader_charge_e": -0.36, "bader_charges_e": {"F1": -0.86, "Si2": 1.82, "F3": -0.88, "I4": -0.44}, "work_function_eV": {"clean": 4.74, "with_it": 4.96}, "d_band_centre_of_the_bonded_atoms_when_clean_eV": -2.67, "largest_move_of_a_slab_atom_Å": 0.12, "wavenumbers_cm-1": "93i 25 46 75 78 154 161 186 351 400 445 794", "structure_Å": "F1 0.00 0.00 2.44; Si2 1.18 -0.77 1.65; F3 0.28 -2.33 1.87; I4 3.05 -1.06 3.25; Ni(s) 1.54 -1.28 -0.64; Si(s) 1.61 1.05 0.07; Si(s) -0.37 -2.45 -0.01"}}, "run_times": ["a search for a fragment's poses with the learned potential PET-MAD (112 atoms): 1,066 s on 16 vCPUs (Intel Xeon).", "a search for a step's saddles with the learned potential PET-MAD (112 atoms): 2,072 s on 16 vCPUs (Intel Xeon).", "rev-vdW-DF2 search for a saddle and its ends in our DFT code, with the learned potential PET-MAD choosing the steps, 2 runs (112 atoms): 578 to 1,960 s each on 16 vCPUs (AMD EPYC, Intel Xeon).", "rev-vdW-DF2 relaxation of a slab in our DFT code (108 atoms): 33 s on 16 vCPUs (AMD EPYC).", "rev-vdW-DF2 single point on a slab in our DFT code, with a search for lower electronic states, 3 runs (108 to 112 atoms): 26 to 454 s each on 16 vCPUs (AMD EPYC, Intel Xeon).", "r²SCAN+rVV10 single point on a slab in our DFT code, with a search for lower electronic states, 2 runs (108 to 112 atoms): 128 to 373 s each on 16 vCPUs (AMD EPYC, Intel Xeon).", "optB88-vdW single point on a slab in our DFT code, with a search for lower electronic states, 2 runs (108 to 112 atoms): 47 to 88 s each on 16 vCPUs (AMD EPYC, Intel Xeon).", "RPBE single point on a slab in our DFT code, with a search for lower electronic states, 2 runs (108 to 112 atoms): 44 to 45 s each on 16 vCPUs (AMD EPYC).", "searches for saddles and their ends with a learned potential, and not DFT (112 atoms): 17 s on one shared H100.", "rev-vdW-DF2 force constants of an adsorbate by finite differences in our DFT code (112 atoms): 341 s on 16 vCPUs (AMD EPYC)."]}